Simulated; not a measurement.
{"material": "Pd(001) on CaTiO₃(100) (orthorhombic perovskite structure)", "family": "metal films on oxides and halides", "design": {"metal": "Pd(001)", "substrate": "CaTiO3(100)"}, "interface": "Pd(001) on CaTiO₃(100) (orthorhombic perovskite structure)", "metal_structure": "fcc", "model": "A clean film on a clean face, at 0 K. It is strained to a common cell with at least six of its atoms to a layer, and never to a smaller one or a multiple of that, even where the two lattices match, so it usually meets the face at many different sites. The work of adhesion is the work to part them, or twice the metal's surface energy if that is less. The contact angle follows from it by the Young–Dupré equation.", "method": "r²SCAN+rVV10 with PAW at 450 eV, in the DFT code. The learned potential PET-MAD searched for the face's reconstruction and the film's placing, and DFT relaxed the lowest that it found, with the ceramic's lower half held and the film's outer layers rigid. There is no dipole correction. Each material's crystal and surface energy, and an insulator's band edges, were calculated once beforehand, and aren't among this design's timed runs.", "check_against_measurements": {"summary": "The work of adhesion was compared with published wetting, mostly read at second hand (Harding 1970, Ogino 1973, Li 1992, Gladkikh 2015, and others). Nearly all is of liquid drops, whose works were divided by 0.78, the median ratio of the liquids' measured tensions to the calculated surface energies. On 46 pairs, changes were 0.73 J/m² off, against 0.84 for predicting none, but changes of substrate alone were no better than predicting none, and Fe, Co and Ni on silica came out about 1 J/m² too low. So the least change is supported only for a change of metal. A single contact angle, fitted to all pairs, does better, at 0.60. Pairs that reacted in the laboratory were left out, though some are allowed here, such as Ti on MgO. The angle was not scored, and the height and the barrier are unchecked. Three pairs that were found later, on Y₂O₃ and BaTiO₃, were missed by 0.4 to 0.6 J/m², and leave those figures nearly as they are. Only 16 of the listed crystals were compared, so the rest are unchecked, as are films of Sb, Bi and compounds.", "properties": {"work of adhesion": {"bar": "missed, with an error in a change of 0.73 J/m² where at most 0.45 was allowed, and 73% of signs right where 80% were needed", "least_change_taken_as_resolved": "0.8 J/m²"}}, "failed": {"a work of adhesion's change between two substrates": "an error in a change of 0.68 J/m², against a bar of 0.45 and 0.60 for predicting no change"}}, "warnings": ["A barrier below about 1 eV may be no barrier at all, since r²SCAN's Fermi level stops near its own conduction edge, which lies up to 0.8 eV below HSE06's.", "There is no Hubbard U, and no spin unless the metal is a magnet, so electrons that pass to the oxide's cations are poorly described."], "work_of_adhesion_J_per_m2": 1.2, "work_to_part_J_per_m2": 1.2, "work_to_part_before_sides_relax_J_per_m2": 1.39, "work_to_part_by_PET_MAD_J_per_m2": 0.76, "given_back_as_sides_relax_J_per_m2": {"film": 0.03, "ceramic": 0.16}, "contact_angle_degrees": 115, "metal_surface_energy_J_per_m2": 2.1, "ceramic_surface_energy_mean_of_both_faces_J_per_m2": 1.37, "first_layer_above_highest_ceramic_atom_angstrom": 1.73, "first_layer_to_nearest_ceramic_atom": {"Pd–O": {"least_angstrom": 2.04, "mean_angstrom": 2.51, "film_atoms": 16, "film_atoms_near_the_least": 10, "near_means_within_angstrom": 0.35}, "Pd–Ca": {"least_angstrom": 2.79, "mean_angstrom": 3.3, "film_atoms": 16, "film_atoms_near_the_least": 5, "near_means_within_angstrom": 0.35}, "Pd–Ti": {"least_angstrom": 2.92, "mean_angstrom": 3.33, "film_atoms": 16, "film_atoms_near_the_least": 8, "near_means_within_angstrom": 0.35}}, "in_the_top_angstrom_of_a_cell_of_the_bare_face": "4 O, 1 Ca and 2 Ti", "area_angstrom2": 122.1, "film_principal_strains": [0.0312, -0.0225], "angle_as_laid_between_film_shortest_in_plane_bond_and_face_shortest_repeat_degrees": 43.5, "k_mesh": [4, 2, 1], "electron_barrier_with_HSE06_edges_eV": 0.61, "ceramic_HSE06_gap_on_its_mesh_eV": 3.94, "barrier_range_over_the_middle_atoms_eV": 0.41, "barrier_definition": "The bulk's HSE06 conduction edge, lined up on the electrostatic potential at the slab's middle atoms, less the slab's r²SCAN+rVV10 Fermi level. The range is the span of those atoms' line-ups. That span is between single sites of a thin, relaxed slab, and isn't the mean's error. In 173 test designs the innermost atoms alone moved the mean by at most about 0.25 eV.", "bulk_HSE06_and_r2SCAN_edges_seconds_on_16_CPUs": 83, "crystals": ["CaTiO₃ is indexed in Pnma, with a = 5.435 Å, b = 7.608 Å, c = 5.350 Å, as DFT relaxed it. It started from the Crystallography Open Database's entry 1567488, which PET-MAD relaxed first."], "structure_relaxed_by_PET_MAD": {"cell_angstrom": [[-7.608, 0.0, 0.0], [0.0, -16.051, 0.0], [0.0, 0.0, 28.798]], "elements": ["O", "O", "O", "O", "O", "O", "Ca", "Ca", "Ca", "O", "O", "O", "Ti", "Ti", "Ti", "Ti", "Ti", "Ti", "O", "O", "O", "Ca", "Ca", "Ca", "O", "O", "O", "O", "O", "O", "O", "O", "O", "O", "O", "O", "Ca", "Ca", "Ca", "O", "O", "O", "Ti", "Ti", "Ti", "Ti", "Ti", "Ti", "O", "O", "O", "Ca", "Ca", "Ca", "O", "O", "O", "O", "O", "O", "O", "O", "O", "O", "O", "O", "Ca", "Ca", "Ca", "O", "O", "O", "Ti", "Ti", "Ti", "Ti", "Ti", "Ti", "O", "O", "O", "Ca", "Ca", "Ca", "O", "O", "O", "O", "O", "O", "O", "O", "O", "O", "O", "O", "Ca", "Ca", "Ca", "O", "O", "O", "Ti", "Ti", "Ti", "Ti", "Ti", "Ti", "O", "O", "O", "Ca", "Ca", "Ca", "O", "O", "O", "O", "O", "O", "Pd", "Pd", "Pd", "Pd", "Pd", "Pd", "Pd", "Pd", "Pd", "Pd", "Pd", "Pd", "Pd", "Pd", "Pd", "Pd", "Pd", "Pd", "Pd", "Pd", "Pd", "Pd", "Pd", "Pd", "Pd", "Pd", "Pd", "Pd", "Pd", "Pd", "Pd", "Pd", "Pd", "Pd", "Pd", "Pd", "Pd", "Pd", "Pd", "Pd", "Pd", "Pd", "Pd", "Pd", "Pd", "Pd", "Pd", "Pd", "Pd", "Pd", "Pd", "Pd", "Pd", "Pd", "Pd", "Pd", "Pd", "Pd", "Pd", "Pd", "Pd", "Pd", "Pd", "Pd"], "positions_angstrom": [[-3.908, -8.975, 5.5], [-3.908, -3.624, 5.5], [-3.908, -14.325, 5.5], [-7.503, -8.975, 5.5], [-7.503, -3.624, 5.5], [-7.503, -14.326, 5.5], [-1.901, -8.02, 6.242], [-1.901, -2.67, 6.242], [-1.901, -13.371, 6.242], [-5.705, -5.714, 6.15], [-5.705, -0.363, 6.15], [-5.705, -11.064, 6.15], [-7.523, -10.444, 6.456], [-7.523, -5.093, 6.456], [-7.523, -15.794, 6.456], [-3.887, -10.444, 6.456], [-3.887, -5.093, 6.456], [-3.887, -15.794, 6.456], [-1.902, -10.58, 6.401], [-1.902, -5.229, 6.401], [-1.902, -15.93, 6.401], [-5.705, -7.927, 6.592], [-5.705, -2.576, 6.592], [-5.705, -13.277, 6.592], [-3.572, -6.961, 7.515], [-3.572, -1.61, 7.515], [-3.572, -12.311, 7.515], [-0.231, -6.961, 7.515], [-0.231, -1.61, 7.515], [-0.231, -12.311, 7.515], [-4.096, -9.641, 8.074], [-4.096, -4.29, 8.074], [-4.096, -14.991, 8.074], [-7.314, -9.641, 8.074], [-7.314, -4.29, 8.074], [-7.314, -14.991, 8.074], [-1.902, -5.363, 8.905], [-1.902, -0.012, 8.905], [-1.902, -10.713, 8.905], [-5.706, -7.611, 9.055], [-5.706, -2.26, 9.055], [-5.706, -12.962, 9.055], [-0.005, -7.893, 9.106], [-0.005, -2.542, 9.106], [-0.005, -13.243, 9.106], [-3.799, -7.893, 9.106], [-3.799, -2.542, 9.106], [-3.799, -13.243, 9.106], [-1.902, -8.418, 9.19], [-1.902, -3.068, 9.19], [-1.902, -13.769, 9.19], [-5.706, -10.606, 9.478], [-5.706, -5.256, 9.478], [-5.706, -15.957, 9.478], [-3.496, -6.468, 10.292], [-3.496, -1.117, 10.292], [-3.496, -11.818, 10.292], [-0.308, -6.468, 10.292], [-0.308, -1.117, 10.292], [-0.308, -11.818, 10.292], [-4.097, -9.141, 10.795], [-4.098, -3.797, 10.783], [-4.088, -14.484, 10.803], [-7.321, -9.144, 10.79], [-7.312, -3.795, 10.78], [-7.307, -14.483, 10.806], [-1.908, -7.957, 11.564], [-1.893, -2.59, 11.564], [-1.907, -13.281, 11.584], [-5.703, -5.755, 11.821], [-5.698, -0.379, 11.843], [-5.71, -11.08, 11.841], [-7.615, -10.594, 11.938], [-7.606, -5.252, 11.917], [-7.593, -15.923, 11.953], [-3.812, -10.594, 11.947], [-3.809, -5.254, 11.915], [-3.791, -15.925, 11.951], [-1.906, -10.315, 12.005], [-1.902, -4.964, 11.984], [-1.889, -15.643, 12.02], [-5.717, -8.033, 12.109], [-5.699, -2.662, 12.074], [-5.693, -13.36, 12.127], [-3.503, -6.995, 13.0], [-3.494, -1.617, 12.992], [-3.517, -12.323, 13.018], [-0.3, -7.006, 12.982], [-0.295, -1.611, 13.003], [-0.29, -12.326, 13.009], [-4.031, -9.667, 13.563], [-4.032, -4.322, 13.533], [-4.015, -15.023, 13.579], [-7.409, -9.663, 13.559], [-7.369, -4.317, 13.519], [-7.358, -15.029, 13.597], [-1.925, -5.327, 14.393], [-1.852, -16.019, 14.486], [-1.92, -10.651, 14.458], [-5.719, -7.835, 14.534], [-5.688, -2.496, 14.488], [-5.696, -13.146, 14.528], [-0.096, -7.878, 14.595], [-0.028, -2.557, 14.546], [-0.054, -13.217, 14.604], [-3.79, -7.859, 14.6], [-3.702, -2.569, 14.539], [-3.746, -13.217, 14.628], [-1.924, -8.409, 14.895], [-1.886, -3.105, 14.763], [-1.891, -13.76, 14.811], [-5.736, -10.7, 14.814], [-5.725, -5.358, 14.807], [-5.645, -16.125, 14.816], [-3.704, -6.308, 15.55], [-3.614, -1.139, 15.688], [-3.638, -11.708, 15.667], [-0.167, -6.304, 15.506], [-0.092, -1.132, 15.694], [-0.107, -11.72, 15.662], [-10.22, -16.332, 17.449], [-8.245, -14.42, 17.41], [-10.245, -20.433, 17.471], [-8.332, -18.468, 17.439], [-6.409, -16.402, 17.515], [-12.132, -14.411, 17.395], [-10.184, -24.464, 17.347], [-8.309, -22.418, 17.483], [-6.405, -20.403, 17.491], [-12.139, -18.457, 17.4], [-10.206, -28.526, 17.454], [-8.294, -26.42, 17.369], [-6.41, -24.466, 17.373], [-12.144, -22.47, 17.47], [-6.39, -28.486, 17.445], [-12.093, -26.389, 17.397], [-12.127, -16.415, 19.407], [-10.215, -14.415, 19.392], [-12.104, -20.43, 19.415], [-10.227, -18.426, 19.401], [-8.346, -16.423, 19.415], [-6.415, -14.414, 19.415], [-12.071, -24.48, 19.374], [-10.17, -22.465, 19.404], [-8.314, -20.418, 19.41], [-6.401, -18.428, 19.419], [-12.128, -28.459, 19.388], [-10.188, -26.458, 19.392], [-8.287, -24.486, 19.371], [-6.363, -22.467, 19.402], [-8.321, -28.462, 19.392], [-6.39, -26.448, 19.39], [-10.206, -16.431, 21.352], [-8.304, -14.424, 21.352], [-10.206, -20.443, 21.352], [-8.304, -18.437, 21.352], [-6.402, -16.431, 21.352], [-12.108, -14.424, 21.352], [-10.206, -24.456, 21.352], [-8.304, -22.45, 21.352], [-6.402, -20.443, 21.352], [-12.108, -18.437, 21.352], [-10.206, -28.469, 21.352], [-8.304, -26.463, 21.352], [-6.402, -24.456, 21.352], [-12.108, -22.45, 21.352], [-6.402, -28.469, 21.352], [-12.108, -26.463, 21.352], [-12.108, -16.431, 23.298], [-10.206, -14.424, 23.298], [-12.108, -20.443, 23.298], [-10.206, -18.437, 23.298], [-8.304, -16.431, 23.298], [-6.402, -14.424, 23.298], [-12.108, -24.456, 23.298], [-10.206, -22.45, 23.298], [-8.304, -20.443, 23.298], [-6.402, -18.437, 23.298], [-12.108, -28.469, 23.298], [-10.206, -26.463, 23.298], [-8.304, -24.456, 23.298], [-6.402, -22.45, 23.298], [-8.304, -28.469, 23.298], [-6.402, -26.463, 23.298]]}, "structure_relaxed_by_DFT": {"cell_angstrom": [[-7.608, 0.0, 0.0], [0.0, -16.051, 0.0], [0.0, 0.0, 28.798]], "elements": ["O", "O", "O", "O", "O", "O", "Ca", "Ca", "Ca", "O", "O", "O", "Ti", "Ti", "Ti", "Ti", "Ti", "Ti", "O", "O", "O", "Ca", "Ca", "Ca", "O", "O", "O", "O", "O", "O", "O", "O", "O", "O", "O", "O", "Ca", "Ca", "Ca", "O", "O", "O", "Ti", "Ti", "Ti", "Ti", "Ti", "Ti", "O", "O", "O", "Ca", "Ca", "Ca", "O", "O", "O", "O", "O", "O", "O", "O", "O", "O", "O", "O", "Ca", "Ca", "Ca", "O", "O", "O", "Ti", "Ti", "Ti", "Ti", "Ti", "Ti", "O", "O", "O", "Ca", "Ca", "Ca", "O", "O", "O", "O", "O", "O", "O", "O", "O", "O", "O", "O", "Ca", "Ca", "Ca", "O", "O", "O", "Ti", "Ti", "Ti", "Ti", "Ti", "Ti", "O", "O", "O", "Ca", "Ca", "Ca", "O", "O", "O", "O", "O", "O", "Pd", "Pd", "Pd", "Pd", "Pd", "Pd", "Pd", "Pd", "Pd", "Pd", "Pd", "Pd", "Pd", "Pd", "Pd", "Pd", "Pd", "Pd", "Pd", "Pd", "Pd", "Pd", "Pd", "Pd", "Pd", "Pd", "Pd", "Pd", "Pd", "Pd", "Pd", "Pd", "Pd", "Pd", "Pd", "Pd", "Pd", "Pd", "Pd", "Pd", "Pd", "Pd", "Pd", "Pd", "Pd", "Pd", "Pd", "Pd", "Pd", "Pd", "Pd", "Pd", "Pd", "Pd", "Pd", "Pd", "Pd", "Pd", "Pd", "Pd", "Pd", "Pd", "Pd", "Pd"], "positions_angstrom": [[-3.908, -8.975, 5.5], [-3.908, -3.624, 5.5], [-3.908, -14.325, 5.5], [-7.503, -8.975, 5.5], [-7.503, -3.624, 5.5], [-7.503, -14.326, 5.5], [-1.901, -8.02, 6.242], [-1.901, -2.67, 6.242], [-1.901, -13.371, 6.242], [-5.705, -5.714, 6.15], [-5.705, -0.363, 6.15], [-5.705, -11.064, 6.15], [-7.523, -10.444, 6.456], [-7.523, -5.093, 6.456], [-7.523, -15.794, 6.456], [-3.887, -10.444, 6.456], [-3.887, -5.093, 6.456], [-3.887, -15.794, 6.456], [-1.902, -10.58, 6.401], [-1.902, -5.229, 6.401], [-1.902, -15.93, 6.401], [-5.705, -7.927, 6.592], [-5.705, -2.576, 6.592], [-5.705, -13.277, 6.592], [-3.572, -6.961, 7.515], [-3.572, -1.61, 7.515], [-3.572, -12.311, 7.515], [-0.231, -6.961, 7.515], [-0.231, -1.61, 7.515], [-0.231, -12.311, 7.515], [-4.096, -9.641, 8.074], [-4.096, -4.29, 8.074], [-4.096, -14.991, 8.074], [-7.314, -9.641, 8.074], [-7.314, -4.29, 8.074], [-7.314, -14.991, 8.074], [-1.902, -5.363, 8.905], [-1.902, -0.012, 8.905], [-1.902, -10.713, 8.905], [-5.706, -7.611, 9.055], [-5.706, -2.26, 9.055], [-5.706, -12.962, 9.055], [-0.005, -7.893, 9.106], [-0.005, -2.542, 9.106], [-0.005, -13.243, 9.106], [-3.799, -7.893, 9.106], [-3.799, -2.542, 9.106], [-3.799, -13.243, 9.106], [-1.902, -8.418, 9.19], [-1.902, -3.068, 9.19], [-1.902, -13.769, 9.19], [-5.706, -10.606, 9.478], [-5.706, -5.256, 9.478], [-5.706, -15.957, 9.478], [-3.496, -6.468, 10.292], [-3.496, -1.117, 10.292], [-3.496, -11.818, 10.292], [-0.308, -6.468, 10.292], [-0.308, -1.117, 10.292], [-0.308, -11.818, 10.292], [-4.105, -9.139, 10.772], [-4.103, -3.792, 10.764], [-4.096, -14.481, 10.781], [-7.311, -9.141, 10.769], [-7.3, -3.791, 10.764], [-7.298, -14.479, 10.783], [-1.901, -7.954, 11.558], [-1.887, -2.593, 11.568], [-1.906, -13.281, 11.585], [-5.7, -5.754, 11.814], [-5.695, -0.376, 11.836], [-5.71, -11.086, 11.831], [-7.608, -10.594, 11.928], [-7.6, -5.248, 11.918], [-7.588, -15.919, 11.945], [-3.812, -10.592, 11.936], [-3.809, -5.247, 11.914], [-3.79, -15.922, 11.94], [-1.906, -10.3, 11.977], [-1.897, -4.945, 11.966], [-1.887, -15.626, 11.995], [-5.713, -8.03, 12.104], [-5.694, -2.66, 12.075], [-5.692, -13.365, 12.132], [-3.484, -6.976, 12.969], [-3.484, -1.604, 12.964], [-3.507, -12.309, 13.0], [-0.297, -6.991, 12.954], [-0.299, -1.594, 12.983], [-0.305, -12.311, 12.992], [-4.04, -9.649, 13.539], [-4.042, -4.31, 13.523], [-4.02, -14.999, 13.558], [-7.391, -9.652, 13.538], [-7.349, -4.304, 13.513], [-7.342, -15.002, 13.571], [-1.918, -5.317, 14.377], [-1.848, -16.003, 14.458], [-1.907, -10.652, 14.414], [-5.711, -7.806, 14.499], [-5.682, -2.439, 14.445], [-5.696, -13.103, 14.499], [-0.076, -7.878, 14.568], [-0.021, -2.542, 14.53], [-0.049, -13.203, 14.595], [-3.765, -7.858, 14.564], [-3.701, -2.55, 14.518], [-3.745, -13.212, 14.616], [-1.917, -8.407, 14.838], [-1.882, -3.086, 14.704], [-1.884, -13.741, 14.771], [-5.722, -10.696, 14.796], [-5.719, -5.373, 14.796], [-5.642, -16.106, 14.793], [-3.684, -6.307, 15.509], [-3.604, -1.086, 15.613], [-3.624, -11.668, 15.602], [-0.165, -6.302, 15.46], [-0.104, -1.092, 15.639], [-0.114, -11.67, 15.603], [-10.245, -16.35, 17.391], [-8.303, -14.412, 17.327], [-10.248, -20.419, 17.416], [-8.335, -18.472, 17.358], [-6.445, -16.378, 17.449], [-12.147, -14.424, 17.323], [-10.219, -24.48, 17.298], [-8.328, -22.418, 17.426], [-6.42, -20.41, 17.448], [-12.17, -18.468, 17.321], [-10.245, -28.529, 17.383], [-8.327, -26.449, 17.331], [-6.44, -24.491, 17.306], [-12.164, -22.459, 17.413], [-6.402, -28.521, 17.364], [-12.13, -26.409, 17.364], [-12.152, -16.413, 19.323], [-10.237, -14.41, 19.323], [-12.127, -20.421, 19.341], [-10.243, -18.42, 19.316], [-8.37, -16.412, 19.33], [-6.434, -14.408, 19.34], [-12.115, -24.477, 19.307], [-10.202, -22.466, 19.325], [-8.337, -20.409, 19.338], [-6.423, -18.42, 19.335], [-12.153, -28.464, 19.314], [-10.214, -26.452, 19.315], [-8.317, -24.486, 19.298], [-6.394, -22.469, 19.328], [-8.343, -28.465, 19.309], [-6.419, -26.454, 19.312], [-10.23, -16.423, 21.247], [-8.328, -14.416, 21.247], [-10.23, -20.436, 21.247], [-8.328, -18.429, 21.247], [-6.426, -16.423, 21.247], [-12.132, -14.416, 21.247], [-10.23, -24.449, 21.247], [-8.328, -22.442, 21.247], [-6.426, -20.436, 21.247], [-12.132, -18.429, 21.247], [-10.23, -28.462, 21.247], [-8.328, -26.455, 21.247], [-6.426, -24.449, 21.247], [-12.132, -22.442, 21.247], [-6.426, -28.462, 21.247], [-12.132, -26.455, 21.247], [-12.132, -16.423, 23.193], [-10.23, -14.416, 23.193], [-12.132, -20.436, 23.193], [-10.23, -18.429, 23.193], [-8.328, -16.423, 23.193], [-6.426, -14.416, 23.193], [-12.132, -24.449, 23.193], [-10.23, -22.442, 23.193], [-8.328, -20.436, 23.193], [-6.426, -18.429, 23.193], [-12.132, -28.462, 23.193], [-10.23, -26.455, 23.193], [-8.328, -24.449, 23.193], [-6.426, -22.442, 23.193], [-8.328, -28.462, 23.193], [-6.426, -26.455, 23.193]]}, "run_times": ["search of a film's placings with PET-MAD (184 atoms): 170 s on 16 vCPUs (AMD EPYC).", "r²SCAN+rVV10 relaxation of a slab, 5 runs (64 to 184 atoms): 112 to 1,862 s each on 16 vCPUs (AMD EPYC, Intel Xeon).", "r²SCAN+rVV10 levels of a slab (184 atoms): 316 s on 16 vCPUs (AMD EPYC)."]}